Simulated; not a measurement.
{"formula": "Hg7O3Cl2", "space_group": "Pbcm", "property": "effective masses", "method": {"name": "r²SCAN without spin–orbit coupling or phonons, as the bare bands' conductivity masses, averaged over each edge's carriers at 300 K", "program": "The DFT code and BoltzTraP2 26.3.1", "known_error": "In our tests against HSE06 with spin–orbit coupling, r²SCAN's mean masses were 8% off for the electrons of 12 semiconductors and 13% off for the holes of nine, which were mostly too light."}, "notes": ["A carrier's mass is the harmonic mean over directions.", "The distance to the next band is the least at one k-point, among the states within 0.1 eV of the edge.", "Spin–orbit coupling on its heavy atoms can change the masses markedly.", "The remaining notes are on the crystal's structure and ground state.", "The gap in r²SCAN is typically 20 to 30% too narrow, by our tests."], "values": {"electron_mass_mₑ": 0.46, "electron_masses_by_direction_mₑ": {"along b": 0.29, "along a": 0.53, "along c": 0.89}, "electron_density_of_states_mass_mₑ": 0.52, "effective_density_of_conduction_states_at_300_K_per_cm3": 9.3e+18, "conduction_bottom_at": "Γ", "distance_to_the_next_conduction_band_eV": 0.29, "hole_mass_mₑ": 1.3, "hole_masses_by_direction_mₑ": {"along b": 1.0, "along c": 1.1, "along a": 2.3}, "hole_density_of_states_mass_mₑ": 1.8, "effective_density_of_valence_states_at_300_K_per_cm3": 6e+19, "valence_top_at": "Γ", "distance_to_the_next_valence_band_eV": 0.0}, "structure": {"cell": {"a": 6.508, "b": 11.896, "c": 14.097}, "sites": [["Hg", "4a", 0, 0, 0], ["Hg", "4d", 0.1358, 0.0412, 0.25], ["Hg", "4d", 0.1521, 0.2572, 0.25], ["Hg", "8e", 0.324, 0.7091, 0.6304], ["Hg", "8e", 0.4696, 0.1163, 0.0809], ["O", "4d", 0.1453, 0.8661, 0.25], ["O", "8e", 0.2841, 0.5285, 0.5541], ["Cl", "4c", 0.0754, 0.25, 0], ["Cl", "4d", 0.3302, 0.4464, 0.25]], "relaxed_in": "r²SCAN", "starting_structure": "a measured one from the Crystallography Open Database"}, "ground_state": {"method": "r²SCAN", "program": "dft", "energy_above_hull_meV_per_atom": 0, "magnetic_order": "none"}, "run_times": {"this_property": ["r²SCAN single point with band energies, 6 runs (48 atoms, 8 k-points): from 21 s (bands at 18 k-points) to 6.2 min (bands at 320 k-points) on 16 vCPUs (Intel Xeon), summing to 20 min.", "BoltzTraP2, band interpolation and Boltzmann transport (48 atoms, 8 bands, 427 irreducible k-points): 7 s on 4 vCPUs (AMD EPYC).", "Together these used 5.3 vCPU-hours."]}}